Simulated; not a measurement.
{"formula": "Hf4AuGa3", "space_group": "Pmm2", "property": "electric field gradients and quadrupole couplings", "method": {"name": "r²SCAN", "program": "dft", "known_error": "These runs use's own PAW data, which differ from the ground state's."}, "notes": ["The gradients are for atoms at rest. Vzz is the tensor's principal value of largest size. A coupling is the size of eQVzz/h, for the isotope's tabulated quadrupole moment Q (Stone, IAEA, INDC(NDS)-0833, 2021). A site's number counts its element's sites in the structure's order.", "Spin–orbit coupling is left out, which can move the gradients at and beside Hf and Au. In our tests it moved some heavy elements' by next to nothing, and Bi's in Bi₂Se₃ by over half."], "caution": "Some of these results are doubtful; see the notes after them.", "values": {"sites": {"Hf1": {"Vzz_1e21_V_per_m2": -8.12, "asymmetry": 0.03, "isotope": "177Hf", "quadrupole_coupling_size_MHz": 661, "highest_NQR_line_MHz": 142}, "Hf2": {"Vzz_1e21_V_per_m2": -6.71, "asymmetry": 0.22, "isotope": "177Hf", "quadrupole_coupling_size_MHz": 547, "highest_NQR_line_MHz": 117}, "Hf3": {"Vzz_1e21_V_per_m2": -3.58, "asymmetry": 0.9, "isotope": "177Hf", "quadrupole_coupling_size_MHz": 292, "highest_NQR_line_MHz": 57.0}, "Hf4": {"Vzz_1e21_V_per_m2": -5.66, "asymmetry": 0.66, "isotope": "177Hf", "quadrupole_coupling_size_MHz": 462, "highest_NQR_line_MHz": 94.3}, "Au": {"Vzz_1e21_V_per_m2": -12.9, "asymmetry": 0.03, "Vzz_axis": "along c (towards a neighbouring Hf)", "isotope": "197Au", "quadrupole_coupling_size_MHz": 170, "highest_NQR_line_MHz": 85.2}, "Ga1": {"Vzz_1e21_V_per_m2": 1.39, "asymmetry": 0.01, "isotope": "69Ga", "quadrupole_coupling_size_MHz": 5.76, "highest_NQR_line_MHz": 2.88}, "Ga2": {"Vzz_1e21_V_per_m2": -3.17, "asymmetry": 0.86, "isotope": "69Ga", "quadrupole_coupling_size_MHz": 13.1, "highest_NQR_line_MHz": 7.31}, "Ga3": {"Vzz_1e21_V_per_m2": -2.41, "asymmetry": 0.78, "isotope": "69Ga", "quadrupole_coupling_size_MHz": 9.97, "highest_NQR_line_MHz": 5.47}}}, "structure": {"cell": {"a": 3.857, "b": 3.841, "c": 10.233}, "sites": [["Hf", "1a", 0, 0, 0], ["Hf", "1b", 0, 0.5, 0.281], ["Hf", "1c", 0.5, 0, 0.4872], ["Hf", "1d", 0.5, 0.5, 0.7863], ["Au", "1a", 0, 0, 0.7211], ["Ga", "1b", 0, 0.5, 0.5497], ["Ga", "1c", 0.5, 0, 0.2178], ["Ga", "1d", 0.5, 0.5, 0.0568]], "relaxed_in": "r²SCAN", "starting_structure": "a calculated one from the Alexandria database"}, "ground_state": {"method": "r²SCAN", "program": "dft", "energy_above_hull_meV_per_atom": 59, "magnetic_order": "none"}, "notes_on_the_results": {"notes": ["By Löwdin's projections in the DFT code, Au's d orbitals hold 9.40 electrons, and dxy + dx²−y² − (dxz + dyz)/2 − dz² is +0.02, with z along the axis of Vzz. These counts move charge from anions to cations, so they compare only between sites with like neighbours, and to about 0.03 electron. A positive imbalance makes Vzz more positive, but uneven p orbitals, which aren't counted, often outweigh it.", "The gradient at Au is less sure than the known error says. Those of linear gold(I) were 11 to 38% too small, and those of square-planar gold(III) up to 1.9 mm/s off, most of all where the measured one is near zero.", "At Hf1, Hf2, Hf3, Hf4, Ga1, Ga2 and Ga3, a coarser mesh of k-points may change the gradient by up to a quarter, or by 0.04 × 10²¹ V/m² where it is small.", "Where the asymmetry is near 1, Vzz's sign and axis say little."]}, "run_times": {"this_property": ["r²SCAN single point with electric field gradients (8 atoms, 2,700 k-points): 74 s on 16 vCPUs (Intel Xeon).", "r²SCAN single point with electric field gradients on a coarser k-mesh as a check (8 atoms, 1,300 k-points): 83 s on 4 vCPUs (Intel Xeon).", "r²SCAN single point (8 atoms, 616 k-points): 89 s on 4 vCPUs (AMD EPYC).", "Together these used 31 vCPU-minutes."]}}